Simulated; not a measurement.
{"formula": "MgZrSb", "space_group": "P4/nmm", "property": "electric field gradients and quadrupole couplings", "method": {"name": "r²SCAN", "program": "dft", "known_error": "In our tests on 74 crystals, 83 quadrupole couplings of various elements lay typically 10% from the measured ones, and within 25% four times in five, though small ones can be far off."}, "notes": ["The gradients are for atoms at rest. Vzz is the tensor's principal value of largest size. A coupling is the size of eQVzz/h, for the isotope's tabulated quadrupole moment Q (Stone, IAEA, INDC(NDS)-0833, 2021).", "Spin–orbit coupling is left out, which can move the gradients at and beside Sb. In our tests it moved some heavy elements' by next to nothing, and Bi's in Bi₂Se₃ by over half."], "caution": "Some of these results are doubtful; see the notes after them.", "values": {"sites": {"Mg": {"Vzz_1e21_V_per_m2": -1.72, "asymmetry": 0.0, "isotope": "25Mg", "quadrupole_coupling_size_MHz": 8.26, "highest_NQR_line_MHz": 2.48}, "Zr": {"Vzz_1e21_V_per_m2": 2.47, "asymmetry": 0.0, "isotope": "91Zr", "quadrupole_coupling_size_MHz": 10.5, "highest_NQR_line_MHz": 3.16}, "Sb": {"Vzz_1e21_V_per_m2": -8.13, "asymmetry": 0.0, "Vzz_axis": "along c (towards a neighbouring Mg)", "isotope": "121Sb", "quadrupole_coupling_size_MHz": 107, "highest_NQR_line_MHz": 32.0}}}, "structure": {"origin_choice": 2, "cell": {"a": 4.344, "c": 7.407}, "sites": [["Mg", "2c", 0.25, 0.25, 0.3237], ["Zr", "2a", 0.75, 0.25, 0], ["Sb", "2c", 0.25, 0.25, 0.7126]], "relaxed_in": "r²SCAN", "starting_structure": "a calculated one from the Alexandria database"}, "ground_state": {"method": "r²SCAN", "program": "dft", "energy_above_hull_meV_per_atom": 0, "magnetic_order": "none"}, "notes_on_the_results": {"notes": ["By Löwdin's projections, Sb's p orbital along the axis of Vzz holds 1.47 electrons, and the two across it 1.42 each on average. These counts move charge from anions to cations, so they compare only between sites with like neighbours, and to about 0.03 electron. In our tests an imbalance of under 0.2 electron followed the gradient poorly.", "At Mg and Zr, a coarser mesh of k-points may change the gradient by up to a quarter, or by 0.04 × 10²¹ V/m² where it is small."]}, "run_times": {"this_property": ["r²SCAN single point with electric field gradients (6 atoms, 2,800 k-points): 12 s on 16 vCPUs (AMD EPYC).", "r²SCAN single point with electric field gradients (6 atoms, 1,440 k-points): 19 s on 4 vCPUs (AMD EPYC).", "r²SCAN single point (6 atoms, 640 k-points): 14 s on 4 vCPUs (AMD EPYC).", "Together these used 5.4 vCPU-minutes."]}}